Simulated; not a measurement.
{"formula": "C2H6N4NaO4P", "space_group": "C2/c", "property": "refractive index and optical absorption", "method": {"name": "r²SCAN+rVV10 by independent particles, moved to HSE06's gap, without excitons, local fields, phonons or spin–orbit coupling", "program": "dft", "known_error": "In our tests on 54 crystals with direct gaps over 1.2 eV, it missed the refractive index measured below the gap by 3% on average, while Abbe numbers were about a quarter too high, and absorption near the edge was often only half the measured."}, "notes": ["The onsets share the error of HSE06's gap. In our tests on 19 crystals other than halides to which it gave over 6 eV, HSE06 missed the measured gap, mostly an edge of absorption, by 0.65 eV on average, and was usually too narrow.", "Coordinates of k are in the reciprocal axes of the conventional cell.", "The remaining notes are on the crystal's structure and ground state.", "The gap in r²SCAN+rVV10 is typically 20 to 30% too narrow, by our tests."], "structure": {"cell": {"a": 8.87, "b": 11.625, "c": 6.766, "beta": 103.74}, "sites": [["Na", "4a", 0, 0, 0], ["C", "8f", 0.2068, 0.403, 0.1336], ["P", "4e", 0, 0.2545, 0.25], ["O", "8f", 0.0204, 0.1937, 0.4485], ["O", "8f", 0.1949, 0.0183, 0.816], ["N", "8f", 0.1457, 0.3758, 0.9388], ["N", "8f", 0.1562, 0.3427, 0.2796], ["H", "8f", 0.0852, 0.3012, 0.9098], ["H", "8f", 0.1931, 0.4138, 0.8329], ["H", "8f", 0.2187, 0.3598, 0.4227]], "relaxed_in": "r²SCAN+rVV10", "starting_structure": "a calculated one from the Materials Project"}, "values": {"refractive_index_at_long_wavelengths": 1.61, "electronic_permittivity": 2.59, "refractive_index_at_589_nm": 1.63, "refractive_index_at_589_nm_by_polarisation": {"at 5° from a": 1.59, "along b": 1.6, "nearly perpendicular to the ab plane": 1.68}, "birefringence_at_long_wavelengths": 0.083, "birefringence_at_589_nm": 0.088, "abbe_number": 54, "onset_of_direct_absorption_at_1_per_μm_eV": 6.72, "onset_above_band_gap_eV": 0.25, "onset_of_direct_absorption_at_10_per_μm_eV": 6.86, "direct_absorption_at_589_nm_per_μm": 0, "efficiency_of_an_ideal_solar_cell_0.5_μm_thick_by_direct_absorption_percent": 0.0}, "ground_state": {"method": "r²SCAN+rVV10", "program": "dft", "energy_above_hull_meV_per_atom": 38, "magnetic_order": "none"}, "notes_on_the_results": {"notes": ["Every transition is moved up by 1.09 eV, which makes the least direct gap 6.47 eV, as in HSE06. That is also its band gap.", "The transition across r²SCAN+rVV10's least direct gap, at the zone-boundary point k = (0, 1, 0), is forbidden or nearly so: its Kane energy 2|p|²/m is under 0.01 eV. The first transition at that point whose mean Kane energy is 1 eV or more lies 0.27 eV higher.", "Some polarisation reaches 1 per μm at 6.54 eV, and at 6.94 eV all of them do, a spread of 0.40 eV. The first polarisation lies at 28° from c and the last at 39° from a, 87° apart.", "Up to 13 eV, the mean ε₂, smoothed, has peaks of 2.1 at 7.2 eV and 3.0 at 8.0 eV."]}, "run_times": {"this_property": ["HSE06 single point with band energies (36 atoms, 3×3×3 k-mesh, bands at 6 k-points): 37 s on 16 vCPUs (AMD EPYC).", "r²SCAN+rVV10 single point with independent-particle optics, 2 runs (36 atoms, 60 k-points): 14 s (1 k-point for the optics, 58 empty bands) and 2.6 min (85 empty bands) on 16 vCPUs (AMD EPYC).", "Together these used 56 vCPU-minutes."]}}